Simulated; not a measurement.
{"formula": "BaV10O15", "space_group": "Cmce", "property": "a calculation that gave no result", "of": {"calculation": "a core-hole calculation", "settings": {"element": "O", "functional": "r2scan+u"}}, "method": {"name": "a core-hole calculation in r²SCAN+U, for the crystal as relaxed in r²SCAN+U (U = 1 eV on V)", "program": "dft"}, "notes": ["The remaining notes are on the crystal's structure and ground state.", "In our tests on oxides, the gap in r²SCAN with a U missed measured ones by 0.5 eV on average, and was about as often too wide as too narrow.", "r²SCAN+U can choose the wrong magnetic order, or give one to a crystal that really has none."], "caution": "The crystal's structure or ground state is in some doubt; see the notes after the results.", "structure": {"cell": {"a": 11.58, "b": 10.174, "c": 9.547}, "sites": [["Ba", "4a", 0, 0, 0], ["V", "8f", 0, 0.1773, 0.3687], ["V", "16g", 0.1248, 0.0861, 0.6416], ["V", "16g", 0.2442, 0.166, 0.1186], ["O", "4b", 0.5, 0, 0], ["O", "8d", 0.2601, 0, 0], ["O", "8e", 0.25, 0.3223, 0.25], ["O", "8f", 0, 0.1573, 0.7542], ["O", "16g", 0.123, 0.2381, 0.5032], ["O", "16g", 0.1258, 0.0866, 0.2578]], "relaxed_in": "r²SCAN+U (U = 1 eV on V)", "starting_structure": "a measured one from the Crystallography Open Database"}, "ground_state": {"method": "r²SCAN+U", "program": "dft", "energy_above_hull_meV_per_atom": 0, "magnetic_order": "antiferromagnetic", "kind_of_order_is_decided_in_this_method": false}, "notes_on_the_results": {"notes": ["The DFT code gave no binding energy, since with the hole the supercell's moments or occupations changed by more than it allows for a hole.", "The remaining notes are on the crystal's structure and ground state.", "The magnetic order is undecided, since the lowest states are too close to rank with confidence.", "In its magnetic order, a distortion strains the crystal by up to 0.3% and shifts atoms by up to 0.01 Å, which is averaged out in the structure that is given."]}, "run_times": {"this_calculation": ["r²SCAN+U single point (52 atoms, 16 k-points, spin-polarised): 29 s on 16 vCPUs (AMD EPYC).", "PBEsol+U DFPT permittivity and Born charges with their ground state (52 atoms, 60 k-points, 96-point k-mesh for the field's response in a reduced basis, spin-polarised): 43 min on 32 vCPUs (Intel Xeon).", "pydefect, image-charge correction: 2 s on 4 vCPUs (AMD EPYC).", "r²SCAN+U ΔSCF core-level binding energy from a ground state and a core-hole run, 4 runs (104 atoms, 8 k-points, spin-polarised): 8.6 to 15 min each on 16 vCPUs (AMD EPYC), summing to 43 min.", "r²SCAN+U ΔSCF core-level binding energy from a ground state and a core-hole run, with its final state rejected (104 atoms, 8 k-points, spin-polarised): 12 min on 16 vCPUs (AMD EPYC).", "Together these used 38 vCPU-hours."]}}